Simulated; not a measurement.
{"formula": "Mg2MnSbO6", "space_group": "P1", "property": "band gap", "method": {"name": "HSE06, without phonons or spin–orbit coupling, but for the values that name the coupling", "program": "dft", "known_error": "In our tests on 44 magnetic insulators of 3d metals, HSE06 missed the measured gap, mostly an edge of absorption, by 0.7 eV on average, and was usually too wide."}, "notes": ["Whether the gap is direct is judged in the zone of the magnetic cell, which is twice as large as the crystal's primitive cell and folds its bands.", "Excitations within a partly filled d shell can absorb light far below this gap.", "That is with the moments along c, and is only an estimate, since a magnet's band edges may be other states in the two methods.", "The remaining notes are on the crystal's structure and ground state.", "r²SCAN+U can choose the wrong magnetic order, or give one to a crystal that really has none."], "caution": "The crystal's structure or ground state is in some doubt; see the notes after the results.", "structure": {"cell": {"a": 5.055, "b": 5.168, "c": 5.387, "alpha": 62.7, "beta": 89.8, "gamma": 61.85}, "sites": [["Mg", "1a", 0, 0, 0], ["Mg", "1a", 0.489, 0.0121, 0.4915], ["Mn", "1a", 0.2791, 0.4364, 0.8679], ["Sb", "1a", 0.7853, 0.427, 0.3775], ["O", "1a", 0.0717, 0.2542, 0.1622], ["O", "1a", 0.1757, 0.2538, 0.6681], ["O", "1a", 0.4016, 0.5271, 0.1578], ["O", "1a", 0.5609, 0.5343, 0.6638], ["O", "1a", 0.6958, 0.8909, 0.1874], ["O", "1a", 0.8801, 0.9565, 0.654]], "relaxed_in": "r²SCAN+U (U = 1.7 eV on Mn)", "starting_structure": "a calculated one from the Alexandria database"}, "values": {"band_gap_eV": 2.93, "gap_type": "indirect, but nearly direct", "least_direct_gap_eV": 2.95, "band_gap_with_spin_orbit_eV": 2.93, "sizes_of_the_largest_moments_within_atomic_spheres_μB": {"Mn": 3.34}}, "ground_state": {"method": "r²SCAN+U", "program": "dft", "energy_above_hull_meV_per_atom": 30, "band_gap_eV": 1.48, "band_gap_with_spin_orbit_eV": 1.48, "magnetic_order": "antiferromagnetic"}, "notes_on_the_results": {"notes": ["Spin–orbit coupling doesn't change the gap in r²SCAN+U on this structure, and so is taken not to change HSE06's.", "The remaining notes are on the crystal's structure and ground state.", "Learned potentials relaxed some other structures of this formula and put them higher, and DFT didn't calculate them, so one may still be lower."]}, "run_times": {"this_property": ["HSE06 single point with band energies (20 atoms, 32 k-points, bands at 1 k-point, spin-polarised): 80 s on 16 vCPUs (AMD EPYC)."]}}